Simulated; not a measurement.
{"formula": "V9O17", "space_group": "P1", "property": "electric field gradients and quadrupole couplings", "method": {"name": "r²SCAN+U (U = 1 eV on V)", "program": "dft", "known_error": "In our tests on 74 crystals, none a known magnet or with a U, 83 quadrupole couplings lay typically 10% from the measured ones, but small ones can be far off, and in four salts with nearly degenerate d orbitals Fe's Mössbauer splittings were mostly 1.6 to 3 times too large."}, "notes": ["The gradients are for atoms at rest. Vzz is the tensor's principal value of largest size. A coupling is the size of eQVzz/h, for the isotope's tabulated quadrupole moment Q (Stone, IAEA, INDC(NDS)-0833, 2021). A site's number counts its element's sites in the structure's order.", "The gradients are those of the magnetic state, whose order, uneven filling of the orbitals or slight distortion can give a site a gradient or an asymmetry that the structure's symmetry forbids. Where it makes a site's atoms differ, the largest is given. An NQR line leaves out the hyperfine field of that order, which would split it.", "The remaining notes are on the crystal's structure and ground state.", "In our tests on oxides, the gap in r²SCAN with a U missed measured ones by 0.5 eV on average, and was about as often too wide as too narrow.", "r²SCAN+U can choose the wrong magnetic order, or give one to a crystal that really has none."], "caution": "Some of these results are doubtful; see the notes after them.", "structure": {"cell": {"a": 5.459, "b": 6.96, "c": 14.544, "alpha": 96.26, "beta": 90.55, "gamma": 108.09}, "sites": [["V", "1a", 0, 0, 0], ["V", "1a", -0.0051, 0.496, 0.9968], ["V", "1a", 0.0992, 0.4933, 0.5642], ["V", "1a", 0.097, 1.0024, 0.57], ["V", "1a", 0.1383, 0.4011, 0.7694], ["V", "1a", 0.138, 0.9065, 0.7733], ["V", "1a", 0.241, 0.8793, 0.3444], ["V", "1a", 0.2491, 0.3836, 0.3387], ["V", "1a", 0.4127, 0.2847, 0.1187], ["V", "1a", 0.4116, 0.7871, 0.117], ["V", "1a", 0.5343, 0.7891, 0.6842], ["V", "1a", 0.5437, 0.2908, 0.689], ["V", "1a", 0.5851, 0.2034, 0.892], ["V", "1a", 0.5773, 0.7036, 0.8894], ["V", "1a", 0.6744, 0.1888, 0.4502], ["V", "1a", 0.6746, 0.6904, 0.4526], ["V", "1a", 0.8264, 0.0689, 0.2238], ["V", "1a", 0.8307, 0.5764, 0.2256], ["O", "1a", 0.0271, 0.8491, 0.4529], ["O", "1a", 0.0563, 0.6241, 0.1218], ["O", "1a", 0.1023, 0.2688, 0.0332], ["O", "1a", 0.1306, 0.5894, 0.3111], ["O", "1a", 0.1314, 0.1285, 0.7075], ["O", "1a", 0.1833, 0.2448, 0.2192], ["O", "1a", 0.1851, 0.7773, 0.6291], ["O", "1a", 0.2193, 0.0421, 0.8883], ["O", "1a", 0.2903, 0.7049, 0.7974], ["O", "1a", 0.2939, 0.0028, 0.0749], ["O", "1a", 0.3058, 0.5227, 0.4747], ["O", "1a", 0.3699, 0.1734, 0.3821], ["O", "1a", 0.3701, 0.4893, 0.6572], ["O", "1a", 0.3623, 0.6509, 0.9795], ["O", "1a", 0.4448, 0.1449, 0.5689], ["O", "1a", 0.4625, 0.9037, 0.2352], ["O", "1a", 0.4859, 0.4058, 0.8216], ["O", "1a", 0.5183, 0.5613, 0.145], ["O", "1a", 0.5425, 0.89, 0.4242], ["O", "1a", 0.5402, 0.0542, 0.7497], ["O", "1a", 0.6051, 0.5483, 0.334], ["O", "1a", 0.6201, 0.3277, 0.0051], ["O", "1a", 0.7002, 0.9877, 0.9235], ["O", "1a", 0.7042, 0.2833, 0.1923], ["O", "1a", 0.7218, 0.8243, 0.5898], ["O", "1a", 0.7677, 0.9404, 0.1012], ["O", "1a", 0.7843, 0.4759, 0.4994], ["O", "1a", 0.7878, 0.7787, 0.7729], ["O", "1a", 0.8649, 0.4129, 0.6815], ["O", "1a", 0.8829, 0.2129, 0.3575], ["O", "1a", 0.8862, 0.7141, 0.9543], ["O", "1a", 0.9352, 0.3548, 0.8678], ["O", "1a", 0.9636, 0.1975, 0.5386], ["O", "1a", 0.9532, 0.8742, 0.2676]], "relaxed_in": "r²SCAN+U (U = 1 eV on V)", "starting_structure": "a calculated one from the Materials Project"}, "values": {"sites": {"V1": {"Vzz_1e21_V_per_m2": 3.23, "asymmetry": 0.81, "Vzz_axis": "at 27° to its shortest bond (to O)", "isotope": "51V", "quadrupole_coupling_size_MHz": 4.06, "highest_NQR_line_MHz": 0.809}, "V2": {"Vzz_1e21_V_per_m2": -4.71, "asymmetry": 0.17, "Vzz_axis": "at 64° to its shortest bond (to O)", "isotope": "51V", "quadrupole_coupling_size_MHz": 5.93, "highest_NQR_line_MHz": 1.27}, "V3": {"Vzz_1e21_V_per_m2": 7.36, "asymmetry": 0.35, "Vzz_axis": "towards a neighbouring O", "isotope": "51V", "quadrupole_coupling_size_MHz": 9.26, "highest_NQR_line_MHz": 1.96}, "V4": {"Vzz_1e21_V_per_m2": 6.11, "asymmetry": 0.27, "Vzz_axis": "towards a neighbouring O", "isotope": "51V", "quadrupole_coupling_size_MHz": 7.68, "highest_NQR_line_MHz": 1.63}, "V5": {"Vzz_1e21_V_per_m2": -5.3, "asymmetry": 0.95, "Vzz_axis": "at 88° to its shortest bond (to O)", "isotope": "51V", "quadrupole_coupling_size_MHz": 6.66, "highest_NQR_line_MHz": 1.29}, "V6": {"Vzz_1e21_V_per_m2": 5.5, "asymmetry": 0.19, "Vzz_axis": "towards a neighbouring O", "isotope": "51V", "quadrupole_coupling_size_MHz": 6.91, "highest_NQR_line_MHz": 1.48}, "V7": {"Vzz_1e21_V_per_m2": -5.97, "asymmetry": 0.75, "Vzz_axis": "at 86° to its shortest bond (to O)", "isotope": "51V", "quadrupole_coupling_size_MHz": 7.51, "highest_NQR_line_MHz": 1.51}, "V8": {"Vzz_1e21_V_per_m2": 3.09, "asymmetry": 0.48, "Vzz_axis": "towards a neighbouring O", "isotope": "51V", "quadrupole_coupling_size_MHz": 3.89, "highest_NQR_line_MHz": 0.813}, "V9": {"Vzz_1e21_V_per_m2": 3.28, "asymmetry": 0.57, "Vzz_axis": "at 48° to its shortest bond (to O)", "isotope": "51V", "quadrupole_coupling_size_MHz": 4.12, "highest_NQR_line_MHz": 0.853}, "V10": {"Vzz_1e21_V_per_m2": 8.53, "asymmetry": 0.21, "Vzz_axis": "at 31° to its shortest bond (to O)", "isotope": "51V", "quadrupole_coupling_size_MHz": 10.7, "highest_NQR_line_MHz": 2.29}, "V11": {"Vzz_1e21_V_per_m2": 4.78, "asymmetry": 0.54, "Vzz_axis": "towards a neighbouring O", "isotope": "51V", "quadrupole_coupling_size_MHz": 6.0, "highest_NQR_line_MHz": 1.25}, "V12": {"Vzz_1e21_V_per_m2": 6.08, "asymmetry": 0.32, "Vzz_axis": "towards a neighbouring O", "isotope": "51V", "quadrupole_coupling_size_MHz": 7.64, "highest_NQR_line_MHz": 1.62}, "V13": {"Vzz_1e21_V_per_m2": 7.59, "asymmetry": 0.24, "Vzz_axis": "at 19° to its shortest bond (to O)", "isotope": "51V", "quadrupole_coupling_size_MHz": 9.54, "highest_NQR_line_MHz": 2.03}, "V14": {"Vzz_1e21_V_per_m2": 4.92, "asymmetry": 0.11, "Vzz_axis": "towards a neighbouring O", "isotope": "51V", "quadrupole_coupling_size_MHz": 6.18, "highest_NQR_line_MHz": 1.32}, "V15": {"Vzz_1e21_V_per_m2": 7.35, "asymmetry": 0.18, "Vzz_axis": "towards a neighbouring O", "isotope": "51V", "quadrupole_coupling_size_MHz": 9.24, "highest_NQR_line_MHz": 1.97}, "V16": {"Vzz_1e21_V_per_m2": 3.73, "asymmetry": 0.1, "Vzz_axis": "towards a neighbouring O", "isotope": "51V", "quadrupole_coupling_size_MHz": 4.68, "highest_NQR_line_MHz": 1.0}, "V17": {"Vzz_1e21_V_per_m2": 3.33, "asymmetry": 0.34, "Vzz_axis": "towards a neighbouring O", "isotope": "51V", "quadrupole_coupling_size_MHz": 4.19, "highest_NQR_line_MHz": 0.886}, "V18": {"Vzz_1e21_V_per_m2": -5.14, "asymmetry": 0.14, "Vzz_axis": "at 52° to its shortest bond (to O)", "isotope": "51V", "quadrupole_coupling_size_MHz": 6.47, "highest_NQR_line_MHz": 1.38}, "O1": {"Vzz_1e21_V_per_m2": -1.37, "asymmetry": 0.08, "isotope": "17O", "quadrupole_coupling_size_MHz": 0.848, "highest_NQR_line_MHz": 0.254}, "O2": {"Vzz_1e21_V_per_m2": -2.9, "asymmetry": 0.85, "isotope": "17O", "quadrupole_coupling_size_MHz": 1.8, "highest_NQR_line_MHz": 0.487}, "O3": {"Vzz_1e21_V_per_m2": 2.69, "asymmetry": 0.6, "isotope": "17O", "quadrupole_coupling_size_MHz": 1.66, "highest_NQR_line_MHz": 0.47}, "O4": {"Vzz_1e21_V_per_m2": -2.3, "asymmetry": 0.69, "isotope": "17O", "quadrupole_coupling_size_MHz": 1.42, "highest_NQR_line_MHz": 0.396}, "O5": {"Vzz_1e21_V_per_m2": -2.71, "asymmetry": 0.91, "isotope": "17O", "quadrupole_coupling_size_MHz": 1.68, "highest_NQR_line_MHz": 0.451}, "O6": {"Vzz_1e21_V_per_m2": -2.43, "asymmetry": 0.71, "isotope": "17O", "quadrupole_coupling_size_MHz": 1.5, "highest_NQR_line_MHz": 0.417}, "O7": {"Vzz_1e21_V_per_m2": -3.32, "asymmetry": 0.28, "isotope": "17O", "quadrupole_coupling_size_MHz": 2.05, "highest_NQR_line_MHz": 0.607}, "O8": {"Vzz_1e21_V_per_m2": 1.86, "asymmetry": 0.81, "isotope": "17O", "quadrupole_coupling_size_MHz": 1.15, "highest_NQR_line_MHz": 0.315}, "O9": {"Vzz_1e21_V_per_m2": 3.28, "asymmetry": 0.81, "isotope": "17O", "quadrupole_coupling_size_MHz": 2.03, "highest_NQR_line_MHz": 0.553}, "O10": {"Vzz_1e21_V_per_m2": 3.26, "asymmetry": 0.94, "isotope": "17O", "quadrupole_coupling_size_MHz": 2.02, "highest_NQR_line_MHz": 0.539}, "O11": {"Vzz_1e21_V_per_m2": -2.41, "asymmetry": 0.62, "isotope": "17O", "quadrupole_coupling_size_MHz": 1.49, "highest_NQR_line_MHz": 0.421}, "O12": {"Vzz_1e21_V_per_m2": -2.99, "asymmetry": 0.71, "isotope": "17O", "quadrupole_coupling_size_MHz": 1.85, "highest_NQR_line_MHz": 0.514}, "O13": {"Vzz_1e21_V_per_m2": -3.44, "asymmetry": 0.85, "isotope": "17O", "quadrupole_coupling_size_MHz": 2.13, "highest_NQR_line_MHz": 0.577}, "O14": {"Vzz_1e21_V_per_m2": -2.31, "asymmetry": 0.56, "isotope": "17O", "quadrupole_coupling_size_MHz": 1.43, "highest_NQR_line_MHz": 0.407}, "O15": {"Vzz_1e21_V_per_m2": -2.81, "asymmetry": 0.38, "isotope": "17O", "quadrupole_coupling_size_MHz": 1.74, "highest_NQR_line_MHz": 0.508}, "O16": {"Vzz_1e21_V_per_m2": -2.99, "asymmetry": 0.62, "isotope": "17O", "quadrupole_coupling_size_MHz": 1.85, "highest_NQR_line_MHz": 0.522}, "O17": {"Vzz_1e21_V_per_m2": -4.0, "asymmetry": 0.5, "isotope": "17O", "quadrupole_coupling_size_MHz": 2.48, "highest_NQR_line_MHz": 0.712}, "O18": {"Vzz_1e21_V_per_m2": -2.88, "asymmetry": 0.77, "isotope": "17O", "quadrupole_coupling_size_MHz": 1.78, "highest_NQR_line_MHz": 0.49}, "O19": {"Vzz_1e21_V_per_m2": -2.59, "asymmetry": 0.86, "isotope": "17O", "quadrupole_coupling_size_MHz": 1.6, "highest_NQR_line_MHz": 0.434}, "O20": {"Vzz_1e21_V_per_m2": 3.34, "asymmetry": 0.89, "isotope": "17O", "quadrupole_coupling_size_MHz": 2.07, "highest_NQR_line_MHz": 0.557}, "O21": {"Vzz_1e21_V_per_m2": -2.11, "asymmetry": 0.32, "isotope": "17O", "quadrupole_coupling_size_MHz": 1.3, "highest_NQR_line_MHz": 0.384}, "O22": {"Vzz_1e21_V_per_m2": -2.45, "asymmetry": 0.84, "isotope": "17O", "quadrupole_coupling_size_MHz": 1.52, "highest_NQR_line_MHz": 0.411}, "O23": {"Vzz_1e21_V_per_m2": -4.38, "asymmetry": 0.71, "isotope": "17O", "quadrupole_coupling_size_MHz": 2.71, "highest_NQR_line_MHz": 0.753}, "O24": {"Vzz_1e21_V_per_m2": -3.48, "asymmetry": 0.33, "isotope": "17O", "quadrupole_coupling_size_MHz": 2.16, "highest_NQR_line_MHz": 0.634}, "O25": {"Vzz_1e21_V_per_m2": -2.08, "asymmetry": 0.2, "isotope": "17O", "quadrupole_coupling_size_MHz": 1.29, "highest_NQR_line_MHz": 0.383}, "O26": {"Vzz_1e21_V_per_m2": -2.96, "asymmetry": 0.8, "isotope": "17O", "quadrupole_coupling_size_MHz": 1.83, "highest_NQR_line_MHz": 0.502}, "O27": {"Vzz_1e21_V_per_m2": -2.82, "asymmetry": 0.34, "isotope": "17O", "quadrupole_coupling_size_MHz": 1.75, "highest_NQR_line_MHz": 0.513}, "O28": {"Vzz_1e21_V_per_m2": -3.69, "asymmetry": 0.63, "isotope": "17O", "quadrupole_coupling_size_MHz": 2.28, "highest_NQR_line_MHz": 0.642}, "O29": {"Vzz_1e21_V_per_m2": -1.35, "asymmetry": 0.35, "isotope": "17O", "quadrupole_coupling_size_MHz": 0.833, "highest_NQR_line_MHz": 0.244}, "O30": {"Vzz_1e21_V_per_m2": -2.74, "asymmetry": 0.66, "isotope": "17O", "quadrupole_coupling_size_MHz": 1.69, "highest_NQR_line_MHz": 0.474}, "O31": {"Vzz_1e21_V_per_m2": 2.73, "asymmetry": 0.64, "isotope": "17O", "quadrupole_coupling_size_MHz": 1.69, "highest_NQR_line_MHz": 0.475}, "O32": {"Vzz_1e21_V_per_m2": -2.91, "asymmetry": 0.21, "isotope": "17O", "quadrupole_coupling_size_MHz": 1.8, "highest_NQR_line_MHz": 0.535}, "O33": {"Vzz_1e21_V_per_m2": -3.54, "asymmetry": 0.58, "isotope": "17O", "quadrupole_coupling_size_MHz": 2.19, "highest_NQR_line_MHz": 0.622}, "O34": {"Vzz_1e21_V_per_m2": -2.93, "asymmetry": 0.61, "isotope": "17O", "quadrupole_coupling_size_MHz": 1.81, "highest_NQR_line_MHz": 0.512}}}, "ground_state": {"method": "r²SCAN+U", "program": "dft", "energy_above_hull_meV_per_atom": 9, "magnetic_order": "ferromagnetic"}, "notes_on_the_results": {"notes": ["By Löwdin's projections, V10's d orbitals hold 3.15 electrons, and dxy + dx²−y² − (dxz + dyz)/2 − dz² is +0.45, with z along the axis of Vzz; V13's d orbitals hold 3.20 electrons, and dxy + dx²−y² − (dxz + dyz)/2 − dz² is +0.43, with z along the axis of Vzz; V3's d orbitals hold 3.17 electrons, and dxy + dx²−y² − (dxz + dyz)/2 − dz² is +0.49, with z along the axis of Vzz. These counts move charge from anions to cations, so they compare only between sites with like neighbours, and to about 0.03 electron. A positive imbalance makes Vzz more positive, but uneven p orbitals, which aren't counted, often outweigh it.", "Where the asymmetry is near 1, Vzz's sign and axis say little.", "The remaining notes are on the crystal's structure and ground state.", "The electrons with a U may settle in several states, and this is the lowest that a search found in this cell."]}, "run_times": {"this_property": ["r²SCAN+U single point with electric field gradients (52 atoms, 210 k-points, spin-polarised): 8.9 min on 32 vCPUs (AMD EPYC).", "r²SCAN+U single point with electric field gradients (52 atoms, 128 k-points, spin-polarised): 17 min on 16 vCPUs (AMD EPYC).", "r²SCAN+U single point (52 atoms, 192 k-points, spin-polarised): 11 min on 32 vCPUs (AMD EPYC).", "Together these used 15 vCPU-hours."]}}